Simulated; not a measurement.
{"step": "(CH3)2NNH2* → N(CH3)2* + NH2*", "covered_by": "cymene*, 1 in the cell, or 0.6 a nm²", "abbreviations": {"cymene": "p-cymene, C10H14"}, "face": "Ru(0001)", "about": "Part of a network of reactions for the thermal atomic layer deposition of Ru on itself. The slab was cut from the crystal at rev-vdW-DF2's lattice (a = 2.711, c = 4.276 Å), and is 6.4 Å thick, with its lowest 50% of atoms held. In rev-vdW-DF2's tests of this slab with Cl, CO and an adatom, a finer k-mesh than the energies' moved an energy of adsorption by up to 0.01 eV (0.5%), a wider cell (where the site was the same) by 0.01 eV (0.6%), and more held layers by 0.07 eV (3.3%), where the percentages are of those energies' mean size.", "method": "Plane-wave PAW DFT in our DFT code. rev-vdW-DF2 made the structures and vibrations, from starts that learned potentials proposed, and r²SCAN+rVV10, optB88-vdW and RPBE are single points on those structures. optB88-vdW is close kin to rev-vdW-DF2, so their agreement shows little. RPBE has no dispersion, so it binds large fragments too weakly, to the slab and to each other. A star marks what is adsorbed. Energies are electronic, with no zero-point energy unless they say so. PET-MAD ran with D3 dispersion. The slab is Ru100, with its lowest 50 atoms held, in a cell of 1.59 nm² by 25 Å, with a dipole correction. Its k-mesh is 2×2 shifted for structures and 3×3 shifted for energies, which are extrapolated from a Gaussian smearing of 0.2 eV. Each energy had a search for lower electronic states. rev-vdW-DF2's also tested for a magnet, and the other methods have spin only where it found one. In a bond or a structure the slab's atoms are marked (s) and the layer's (l), and z is from the slab's highest atom under the layer alone. Atoms count as bonded within 1.22 times the sum of their covalent radii plus 0.1 Å, and hollows of different stacking aren't told apart. Wavenumbers are with the slab held still, so by the reduced mass the stretch of a bond to one of its atoms is too low, by up to about half where that atom is much the lighter. The layer is held still too, so the stretch of a heavy atom's bond to one of its light atoms can be several times too low. The layer's copies are spectators, and whatever the equation names is added to them. Every structure has that same count, which stay whole on the slab but are arranged anew, and its energy is taken against the layer alone, as its own search arranged it, which needn't be the lowest way. What is added can squeeze the spectators into the rest of a small cell, which can cost more than on a wide face at this coverage. Only a metal atom that is added, bare or in a complex, may bond to spectators, and not if one of its ligands is their like. Any other bond to one counts as another species, and so as another step. Whether such a layer would form, or last at a process's temperature, isn't tested here. Each reactant and product is at its lowest found, in a cell of its own with the whole layer.", "the_layer_alone_in_rev-vdW-DF2": {"copies_by_their_bonds": {"C to 1 Ru (×5); H to 1 Ru": 1}}, "search": "The learned potential PET-MAD began 18 scans and 40 guesses with the bonds half made, tried tops in 64 further arrangements of the spectators, and refined the lowest. DFT tried 3 of its lowest paths, and a lower one may exist. Moves between sites, of the spectators too, are taken to be faster than the step.", "known_errors": ["Against 15 barriers of small molecules on Ru, Rh, Ir and NiAl, derived from measurements (three are those of functionals that match molecular beams, one of them RPBE), the mean absolute error was 0.41 eV (46% of the mean size) in rev-vdW-DF2, 0.50 (55%) in r²SCAN+rVV10, 0.35 (39%) in optB88-vdW and 0.16 (18%) in RPBE. On average rev-vdW-DF2 put the 7 from the gas 0.56 eV (77%) too low, the 5 splittings on the surface 0.29 eV (31%) too low and the 3 recombinations 0.28 eV (22%) too high. In rev-vdW-DF2, 29 differences between them of over 0.2 eV (0.87 on average) were 58% off, and 86% had the right sign. So rev-vdW-DF2 missed our pass mark (0.2 eV and 25%, with differences under 50% off and 85% right in sign). RPBE met it. Trends between faces are barely tested. No measured case had a halogen, a precursor or a large ligand, or was on Mo or a silicide.", "That check is of clean faces. Among spectators only two values were checked, water's binding among O on Ru and CO's barrier to burning among O on Rh (with 0.44 of a layer, against the measured 0.5), and the mean absolute error was 0.18 eV (20% of the mean size) in rev-vdW-DF2, 0.33 (37%) in r²SCAN+rVV10, 0.18 (21%) in optB88-vdW and 0.27 (30%) in RPBE. These are too few for a pass.", "A lower arrangement may exist. A fragment that is no step's reactant has seldom had such a start.", "Of 161 random states and tops on covered faces, a search twice as long from another seed found one lower by over 0.1 eV for 29 (18%), by 1.12 eV at most, and only a higher one for 25. It found one for 1 of the 2 that had none.", "In 14 random cases with no spin in the narrower cells, VASP's r²SCAN+rVV10 gave the saddles' heights over their two ends within 0.008 eV of this program's on average (1.0% of their mean size), and 0.04 eV at worst."], "outcome": "The top is a saddle that was converged on DFT's forces, with a negative curvature along its mode. DFT relaxations from its two sides gave the structures before and after it. Those could stop at 0.05 eV/Å, so either may be a shelf and no true minimum.", "top_above_the_reactants_eV": {"covered": {"rev-vdW-DF2": 0.35, "r²SCAN+rVV10": 0.45, "optB88-vdW": 0.29, "RPBE": 0.27, "range": "0.18 eV, 53% of their mean size (0.16 eV without RPBE)"}, "clean": {"rev-vdW-DF2": 0.34, "r²SCAN+rVV10": 0.44, "optB88-vdW": 0.3, "RPBE": 0.34}}, "top_above_the_free_molecule_eV": {"covered": {"rev-vdW-DF2": -1.18, "r²SCAN+rVV10": -1.3, "optB88-vdW": -1.28, "RPBE": 0.09, "range": "1.39 eV, 144% of their mean size (0.12 eV without RPBE)", "signs": "differ, but only by RPBE's"}, "clean": {"rev-vdW-DF2": -1.47, "r²SCAN+rVV10": -1.63, "optB88-vdW": -1.51, "RPBE": -0.15}}, "rise_of_the_top_from_the_clean_face_eV": {"rev-vdW-DF2": 0.28, "r²SCAN+rVV10": 0.33, "optB88-vdW": 0.23, "RPBE": 0.24, "range": "0.10 eV, 37% of their mean size (0.10 eV without RPBE)", "signs": "agree"}, "rates": {"about": "By transition-state theory, at kT/h over the highest in free energy of the top and the two sides, with no tunnelling, diffusion or count of equivalent paths. Where two fragments meet, a constant is per site, and is to be multiplied by both coverages. The adsorbate's atoms vibrate harmonically on a rigid slab, with imaginary modes and those under 50 cm⁻¹ raised to that, which understates the entropy of what is loosely bound. They leave out the layer's own vibrations and the entropy of its arrangements. The products apart have no energy here, so no rise to them is counted.", "°C": [200, 300, 400], "forward": {"rev-vdW-DF2_zero_point_change_to_the_top_eV": -0.1, "rev-vdW-DF2_prefactor_over_the_top_at_300_°C_per_s": "1.1e+13", "log10_rate_constant_per_s": {"rev-vdW-DF2": [10.3, 10.9, 11.2], "r²SCAN+rVV10": [9.2, 9.9, 10.4], "optB88-vdW": [11.0, 11.4, 11.7], "RPBE": [11.1, 11.5, 11.8], "range": [1.9, 1.6, 1.4], "range_without_RPBE": [1.8, 1.5, 1.3]}}, "from_the_gas": {"about": "Of an ideal gas that is trapped at every collision, and then either leaves or takes this step, on 15 sites a nm². It assumes a free way to where the path begins, which may be a ready hole in the layer, so the real chance may be orders of magnitude lower.", "collisions_per_site_and_s_at_10_Pa": [10000.0, 9500.0, 8700.0], "log10_chance_per_collision_if_the_way_in_is_free": {"rev-vdW-DF2": [0.0, 0.0, 0.0], "r²SCAN+rVV10": [0.0, 0.0, 0.0], "optB88-vdW": [0.0, 0.0, 0.0], "RPBE": [-5.8, -5.6, -5.3], "range": [5.8, 5.6, 5.3], "range_without_RPBE": [0.0, 0.0, 0.0]}}}, "in_rev-vdW-DF2": {"apart": {"(CH3)2NNH2*": "N to 1 Ru (×2)", "NH2*": "N to 2 Ru"}, "along_the_path": {"before": {"eV_against_the_top_on_the_structures_mesh": -0.32, "parting_N5–N10_Å": 1.49, "bonded": "N to 1 Ru (×2)"}, "top": {"eV_against_the_top_on_the_structures_mesh": 0.0, "parting_N5–N10_Å": 1.9, "bonded": "N to 1 Ru (×2)"}, "after": {"eV_against_the_top_on_the_structures_mesh": -1.15, "parting_N5–N10_Å": 4.12, "bonded": "N to 1 Ru; N to 2 Ru"}}, "at_the_top": {"bonds_to_the_slab_Å": {"N5–Ru(s)": [2.12], "N10–Ru(s)": [2.03]}, "own_bonds_Å": {"C1–N5": 1.46, "N5–C6": 1.46}, "bader_charge_e": -0.12, "bader_charges_e": {"C1": 0.29, "N5": -0.75, "C6": 0.29, "N10": -0.8}, "work_function_eV": {"the_layer_alone": 4.25, "with_it": 3.66}, "wavenumbers_cm-1": "366i 67 110 135 214 217 269 283 317 346 469 500 566 797 866 874 992 1053 1097 1136 1176 1364 1383 1391 1409 1411 1424 1446 2851 2862 2921 2931 2952 2959 3308 3420", "to_the_nearest_spectators_Å": ["H12–H(l) 2.32"], "structure_Å": "C1 0.00 0.00 2.88; H2 -0.66 0.88 2.93; H3 -0.56 -0.80 2.37; H4 0.26 -0.31 3.91; N5 1.20 0.33 2.12; C6 2.09 1.18 2.92; H7 1.66 2.19 2.99; H8 2.22 0.77 3.94; H9 3.07 1.28 2.41; N10 2.14 -1.31 2.01; H11 1.52 -1.95 2.52; H12 2.96 -1.09 2.58; Ru(s) 1.04 0.69 0.04; Ru(s) 2.38 -1.63 0.02; H(l) 5.28 -1.09 2.52"}}, "notes": ["Some of the clean face's values are from a cell of another width."], "doubts": ["The barrier to getting through the layer from the gas has no estimate here, and may be what limits this step."], "run_times": ["a search for a fragment's layers with the learned potential PET-MAD (244 atoms): 3,726 s on 16 vCPUs (AMD EPYC).", "anneals by molecular dynamics, and relaxations with a learned potential, and not DFT (124 atoms): 136 s on one shared H100.", "relaxations with a learned potential, and not DFT (124 atoms): 2 s on one shared H100.", "rev-vdW-DF2 relaxation of a slab in our DFT code, 5 runs (124 atoms): 252 to 509 s each on 16 vCPUs (AMD EPYC).", "a run of our DFT code that needed more memory (124 atoms): 637 s on 16 vCPUs (AMD EPYC).", "rev-vdW-DF2 single point on a slab in our DFT code, with a search for lower electronic states (124 atoms): 344 s on 32 vCPUs (AMD EPYC).", "a search for a fragment's poses with the learned potential PET-MAD (112 atoms): 613 s on 16 vCPUs (AMD EPYC).", "a search for a step's saddles with the learned potential PET-MAD, 2 runs (112 to 136 atoms): 1,307 to 1,405 s each on 16 vCPUs (AMD EPYC).", "a search for a fragment's poses among spectators with the learned potential PET-MAD (136 atoms): 448 s on 16 vCPUs (AMD EPYC).", "rev-vdW-DF2 search for a saddle and its ends in our DFT code, with the learned potential PET-MAD choosing the steps (136 atoms): 3,033 s on 16 vCPUs (Intel Xeon).", "r²SCAN+rVV10 single point on a slab in our DFT code, with a search for lower electronic states, 2 runs (124 to 136 atoms): 345 to 411 s each on 16 vCPUs (AMD EPYC).", "optB88-vdW single point on a slab in our DFT code, with a search for lower electronic states, 2 runs (124 to 136 atoms): 95 to 172 s each on 16 vCPUs (AMD EPYC, Intel Xeon).", "RPBE single point on a slab in our DFT code, with a search for lower electronic states, 2 runs (124 to 136 atoms): 77 to 116 s each on 16 vCPUs (AMD EPYC).", "rev-vdW-DF2 single point on a slab in our DFT code, with a search for lower electronic states, 2 runs (124 to 136 atoms): 85 to 1,314 s each on 16 vCPUs (AMD EPYC, Intel Xeon).", "rev-vdW-DF2 force constants of an adsorbate by finite differences in our DFT code, 2 runs (136 atoms): 1,429 to 1,438 s each on 16 vCPUs (AMD EPYC)."]}